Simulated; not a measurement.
{"formula": "Ag5(BF4)2F4", "space_group": "P-1", "property": "dielectric response", "method": {"name": "r²SCAN finite displacements for the vibrations and the Born charges, by forces and Berry phases, and HSE06 perturbation theory for the electronic permittivity, at 0 K, in its magnetic order", "program": "dft", "known_error": "In our tests of this method on magnetic insulators in which HSE06 gave a value, most of them with a U, the electronic permittivity was typically 5% from the measured one (12 crystals, whose mean errors reached 10%), and the static one typically 7% (15, many measured at room temperature, whose mean errors reached 21%), but no tested crystal had a moment on a 4d or 5d metal."}, "notes": ["Perturbation theory here doesn't take r²SCAN with spin, so the electronic permittivity is HSE06's, on the same structure.", "The indices and the reflectance, at normal incidence, hold well below the gap and above the vibrations, and the polarisability is by Clausius and Mossotti's relation. A single permittivity is a mean over directions, and the single index and the reflectance follow from the mean electronic permittivity. The principal indices are listed lowest first, and the birefringence is their spread.", "Tensors have x along a and y in the plane of a and b, and a Born tensor is that of the atom at its site's listed position, with a row for each direction of the field. An element's sites are numbered in the structure's order.", "The listed frequencies are harmonic, at Γ and transverse, with each degenerate set given once. Stability away from Γ wasn't calculated.", "The remaining notes are on the crystal's structure and ground state.", "r²SCAN can choose the wrong magnetic order, or give one to a crystal that really has none."], "caution": "Some of these results are doubtful; see the notes after them.", "values": {"static_permittivity": 6.65, "electronic_permittivity": 2.72, "ionic_permittivity": 3.93, "refractive_index": 1.65, "principal_refractive_indices": [1.557, 1.687, 1.699], "birefringence": 0.142, "reflectance_below_the_gap": 0.06, "electronic_polarisability_Å3_per_formula_unit": 21.7, "static_permittivity_tensor": [[7.51, -0.45, 0.71], [-0.45, 6.43, -1.02], [0.71, -1.02, 6.02]], "electronic_permittivity_tensor": [[2.7, 0.15, 0.15], [0.15, 2.69, -0.14], [0.15, -0.14, 2.76]], "born_charges_e": [{"site": "Ag1", "mean": 1.97, "tensor": [[2.31, 0.29, 0.61], [0.19, 1.7, -0.56], [0.83, -0.65, 1.91]]}, {"site": "Ag2", "mean": 1.29, "tensor": [[1.25, 0.11, -0.05], [0.09, 1.32, 0.05], [0.06, -0.09, 1.29]]}, {"site": "Ag3", "mean": 1.4, "tensor": [[1.56, -0.16, 0.02], [-0.08, 1.31, 0.02], [0.08, -0.01, 1.31]]}, {"site": "B", "mean": 2.51, "tensor": [[2.54, 0.03, -0.05], [0.05, 2.51, 0.01], [0.15, 0.1, 2.47]]}, {"site": "F1", "mean": -1.1, "tensor": [[-0.9, 0.09, -0.08], [0.17, -1.06, 0.49], [-0.26, 0.63, -1.32]]}, {"site": "F2", "mean": -0.99, "tensor": [[-1.15, 0.2, -0.25], [0.21, -0.78, 0.06], [-0.32, 0.06, -1.05]]}, {"site": "F3", "mean": -1.05, "tensor": [[-1.55, -0.16, -0.12], [-0.35, -0.95, -0.17], [-0.19, -0.12, -0.64]]}, {"site": "F4", "mean": -1.0, "tensor": [[-0.77, -0.15, 0.28], [-0.06, -1.11, 0.31], [0.2, 0.29, -1.11]]}, {"site": "F5", "mean": -1.02, "tensor": [[-1.1, -0.3, -0.18], [-0.35, -1.1, -0.32], [-0.19, -0.33, -0.86]]}, {"site": "F6", "mean": -1.02, "tensor": [[-1.03, 0.2, 0.13], [0.21, -1.0, -0.17], [0.06, -0.2, -1.05]]}], "infrared_active_frequencies_cm-1": [45, 56, 63, 65, 76, 95, 99, 106, 117, 122, 142, 143, 171, 192, 215, 221, 354, 360, 368, 392, 512, 514, 518, 769, 1028, 1038, 1056], "permittivity_that_each_adds": [0.53, 0.09, 0.15, 0.2, 0.33, 0.13, 0.23, 0.03, 0.34, 0.35, 0.05, 0.43, 0.03, 0.06, 0.08, 0.25, 0.14, 0.07, 0.02, 0.13, 0.01, 0.01, 0.01, 0.0, 0.09, 0.09, 0.1], "other_optical_frequencies_cm-1": [38, 51, 52, 62, 65, 72, 96, 101, 109, 112, 127, 144, 153, 177, 211, 222, 305, 342, 353, 361, 514, 519, 524, 770, 1038, 1045, 1062], "highest_polar_longitudinal_frequency_cm-1": 1112}, "structure": {"cell": {"a": 6.664, "b": 6.765, "c": 6.704, "alpha": 64.77, "beta": 68.29, "gamma": 71.3}, "sites": [["Ag", "1a", 0, 0, 0], ["Ag", "2i", 0.0849, 0.3416, 0.3177], ["Ag", "2i", 0.4454, 0.7853, 0.1844], ["B", "2i", 0.388, 0.7419, 0.6865], ["F", "2i", 0.0716, 0.7107, 0.2816], ["F", "2i", 0.2335, 0.8698, 0.5604], ["F", "2i", 0.193, 0.148, 0.0657], ["F", "2i", 0.2972, 0.5678, 0.8736], ["F", "2i", 0.4407, 0.8747, 0.765], ["F", "2i", 0.4206, 0.3482, 0.4526]], "relaxed_in": "r²SCAN", "starting_structure": "a calculated one from the Alexandria database"}, "ground_state": {"method": "r²SCAN", "program": "dft", "energy_above_hull_meV_per_atom": 14, "magnetic_order": "antiferromagnetic"}, "notes_on_the_results": {"notes": ["Of the 3.93 that the ions add to the mean permittivity, 0.53 comes from the vibration at 45 cm⁻¹ (kinetic energy 60% Ag and 38% F), 0.43 from that at 143 cm⁻¹ (65% F and 30% Ag) and 0.35 from that at 122 cm⁻¹ (60% F and 36% Ag). The polar vibrations' mean frequency, weighted by what each adds and taken over inverse squares, is 85 cm⁻¹.", "The lowest optical vibration's kinetic energy is 81% Ag and 17% F, and the highest one's 80% B and 20% F.", "Where the gap without exact exchange is narrow or closed, as it is here, HSE06's electronic permittivity can be far off.", "The structure's symmetry forbids piezoelectricity.", "For comparison, the crystal was relaxed again and calculated wholly in PBEsol, with a U of 5 eV on Ag. Its volume there is 2.0% larger. Its gap on the k-mesh is then 1.48 eV. That gives a mean electronic permittivity of 2.86 and a static one of 7.52, with the lowest vibration at 38 cm⁻¹. That relaxation, and any run in PBEsol with phonons or Berry phases, count in this record's times, but not in its values.", "The remaining notes are on the crystal's structure and ground state.", "The crystal's relaxation moved far from the starting structure.", "Without a U, the gap in r²SCAN of a compound with moments on an open d shell can be several times too narrow."]}, "run_times": {"this_property": ["r²SCAN finite-difference Γ-point phonons with their ground state (38 atoms, 60 k-points, spin-polarised): 36 min on 16 vCPUs (AMD EPYC).", "r²SCAN single point with Berry-phase polarisation, 58 runs (38 atoms, 120 k-points, spin-polarised): 45 s to 2.9 min each on 16 vCPUs (AMD EPYC), summing to 2.3 h.", "HSE06 single point (38 atoms, 18 k-points, spin-polarised): 67 s on 16 vCPUs (AMD EPYC).", "HSE06 DFPT permittivity and Born charges with their ground state (38 atoms, 18 k-points, further k-points of its own for the field's response, spin-polarised): 19 min on 32 vCPUs (AMD EPYC).", "PBEsol+U single point, 2 runs (38 atoms, 24 k-points, spin-polarised): 10 to 11 s each on 16 vCPUs (AMD EPYC).", "PBEsol+U search for the lowest filling of the orbitals (38 atoms, 6 k-points, spin-polarised, light settings): 21 s on 4 vCPUs (AMD EPYC).", "PBEsol+U relaxation, 2 runs (38 atoms, spin-polarised): 24 s (24 k-points, 10 steps) and 26 s (90 k-points, 2 steps) on 16 vCPUs (AMD EPYC).", "PBEsol+U single point with band energies, 2 runs (38 atoms, 90 k-points, spin-polarised): 65 s (bands at 68 k-points) and 68 s (bands at 82 k-points) on 16 vCPUs (AMD EPYC).", "PBEsol+U DFPT Γ-point phonons, permittivity and Born charges with their ground state (38 atoms, 32 k-points, further k-points of its own for the field's response, spin-polarised): 6.1 min on 16 vCPUs (AMD EPYC).", "Together these used 59 vCPU-hours."]}}